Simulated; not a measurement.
{"formula": "Nb2Ir2GaSb", "space_group": "I-42d", "property": "piezoelectric response", "method": {"name": "r²SCAN, from the Berry phases and stresses of strained cells, the Born charges and the vibrations at Γ, at 0 K", "program": "dft", "known_error": "In our tests of r²SCAN on three crystals like wurtzite, d₃₃ was 2 to 20% from the measured one, and a soft crystal's coefficients, or those whose electrons' and atoms' parts largely cancel, can be much further off."}, "notes": ["The coefficients are the independent ones of one domain, in Voigt's notation, with x along a and y in the plane of a and b. e is for a held strain, and d for a free crystal. Both change sign in the inverted crystal.", "The values leave out spin–orbit coupling.", "The remaining notes are on the crystal's structure and ground state.", "In an intermetallic compound, boride, carbide or silicide of a transition metal, the gap in r²SCAN can be too wide as well as too narrow."], "structure": {"cell": {"a": 6.107, "c": 12.198}, "sites": [["Nb", "8c", 0, 0, 0.2445], ["Ir", "8d", 0.2458, 0.25, 0.125], ["Ga", "4a", 0, 0, 0], ["Sb", "4b", 0, 0, 0.5]], "relaxed_in": "r²SCAN", "starting_structure": "a calculated one from the Open Quantum Materials Database"}, "values": {"largest_longitudinal_e_C_per_m2": 0.61, "largest_longitudinal_d_pC_per_N": 3.4, "largest_shear_d_pC_per_N": 6.1, "size_of_hydrostatic_d_pC_per_N": 0.0, "largest_longitudinal_g_mV_m_per_N": 13.1, "largest_thickness_coupling_k2_percent": 0.5, "largest_shear_thickness_coupling_k2_percent": 1.2, "largest_clamped_film_e31f_C_per_m2": 0.6, "largest_harvesting_figure_GPa": 1.4, "e_C_per_m2": {"e14": 0.52, "e36": 0.55}, "d_pC_per_N": {"d14": 5.9, "d36": 6.1}, "elastic_constants_GPa": {"C11": 280, "C12": 148, "C13": 148, "C33": 277, "C44": 88.1, "C66": 89.6}}, "ground_state": {"method": "r²SCAN", "program": "dft", "energy_above_hull_meV_per_atom": 0, "magnetic_order": "none"}, "notes_on_the_results": {"notes": ["The longitudinal e is largest in size along (x, y, z) = (0.58, 0.58, 0.58), at +0.61 C/m². Of that, +0.61 comes from the electrons with the atoms held, and 0.00 from the atoms' shifts.", "A plate's most nearly longitudinal thickness vibration has a coupling k² of up to 0.5%, with the plate's normal along (x, y, z) = (0.58, 0.58, 0.58). Along it, the static permittivity with the cell held is 29.4, and the stiffness against stretching is 310 GPa. A shear thickness vibration's k² is up to 1.2%, with the normal along (x, y, z) = (0.70, 0.00, 0.71). Its motion is along (x, y, z) = (0.00, 1.00, 0.00), with an e of 0.53 C/m² in size and a stiffness at zero field of 88.9 GPa. The static permittivity along that normal is 29.3.", "In a film that its substrate holds in the plane, the transverse coefficient e₃₁,f, which is the charge on its faces for a stretch in the plane, is up to 0.60 C/m² in size, with the film's normal along (x, y, z) = (0.51, 0.51, 0.70). With that normal, e₃₁,f is −0.60 C/m² for a stretch along (x, y, z) = (0.71, −0.71, 0.00), against −0.44 for one across that. Of the −0.60, −0.59 comes from the electrons with the atoms held, and −0.01 from the atoms' shifts. The harvesting figure e₃₁,f²/ε is up to 1.4 GPa, with the normal along (x, y, z) = (0.50, 0.50, 0.70), where the film's relative permittivity is 29.5.", "In size, the largest longitudinal d is 3.4 pC/N, along (x, y, z) = (0.58, 0.58, 0.58). The largest voltage coefficient g of a plate with electrodes on its faces, which is d over the free crystal's permittivity, both along its normal, is 13.1 mV m/N, along (x, y, z) = (0.58, 0.58, 0.58). The largest shear coefficient of any cut is 6.1 pC/N in size, with the field along c, and the shear in the plane normal to the field. The crystal isn't polar, so an equal pressure on all sides gives no polarisation."]}, "run_times": {"this_property": ["r²SCAN DFPT Γ-point phonons, permittivity and Born charges with their ground state (12 atoms, 200 k-points, further k-points of its own for the field's response): 4.8 min on 16 vCPUs (Intel Xeon).", "r²SCAN single point with Berry-phase polarisation (12 atoms, 8×8×8 k-mesh): 28 s on 4 vCPUs (AMD EPYC).", "r²SCAN single point with Berry-phase polarisation, 4 runs (12 atoms, 8×8×8 k-mesh): 15 to 26 s each on 16 vCPUs (AMD EPYC), summing to 85 s.", "Together these used 1.7 vCPU-hours."]}}